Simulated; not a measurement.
{"formula": "KTl2Pb2Br7", "space_group": "Imm2", "property": "electric field gradients and quadrupole couplings", "method": {"name": "r²SCAN+rVV10", "program": "dft", "known_error": "In our tests on 74 crystals, 83 quadrupole couplings of various elements lay typically 10% from the measured ones, and within 25% four times in five, though small ones can be far off."}, "notes": ["The gradients are for atoms at rest. Vzz is the tensor's principal value of largest size. A coupling is the size of eQVzz/h, for the isotope's tabulated quadrupole moment Q (Stone, IAEA, INDC(NDS)-0833, 2021). A site's number counts its element's sites in the structure's order.", "Spin–orbit coupling is left out, which can move the gradients at and beside Tl and Pb. In our tests it moved some heavy elements' by next to nothing, and Bi's in Bi₂Se₃ by over half.", "We haven't compared a gradient at Tl and Pb with measurement, so the known error doesn't cover it.", "The remaining notes are on the crystal's structure and ground state.", "Without spin–orbit coupling, the gap in r²SCAN+rVV10 of a halide of Tl or Pb is typically about 10% too narrow.", "With spin–orbit coupling a gap in r²SCAN+rVV10 is usually too narrow, so it needn't be nearer the real one than the gap without."], "caution": "Some of these results are doubtful; see the notes after them.", "values": {"sites": {"K": {"Vzz_1e21_V_per_m2": -1.04, "asymmetry": 0.84, "isotope": "39K", "quadrupole_coupling_size_MHz": 1.52, "highest_NQR_line_MHz": 0.843}, "Tl": {"Vzz_1e21_V_per_m2": 1.5, "asymmetry": 0.99}, "Pb": {"Vzz_1e21_V_per_m2": -10.6, "asymmetry": 0.98}, "Br1": {"Vzz_1e21_V_per_m2": 17.4, "asymmetry": 0.09, "Vzz_axis": "along b", "isotope": "79Br", "quadrupole_coupling_size_MHz": 130, "highest_NQR_line_MHz": 65.2}, "Br2": {"Vzz_1e21_V_per_m2": -13.9, "asymmetry": 0.82, "Vzz_axis": "at 85° to its shortest bond (to Pb)", "isotope": "79Br", "quadrupole_coupling_size_MHz": 104, "highest_NQR_line_MHz": 57.5}, "Br3": {"Vzz_1e21_V_per_m2": 6.51, "asymmetry": 0.34, "Vzz_axis": "along b (towards a neighbouring Pb)", "isotope": "79Br", "quadrupole_coupling_size_MHz": 48.6, "highest_NQR_line_MHz": 24.8}, "Br4": {"Vzz_1e21_V_per_m2": 14.6, "asymmetry": 0.07, "Vzz_axis": "towards a neighbouring Pb", "isotope": "79Br", "quadrupole_coupling_size_MHz": 109, "highest_NQR_line_MHz": 54.6}}}, "structure": {"cell": {"a": 5.108, "b": 25.996, "c": 6.863}, "sites": [["K", "2a", 0, 0, 0], ["Tl", "4d", 0, 0.2981, 0.514], ["Pb", "4d", 0, 0.391, 0.9486], ["Br", "2b", 0, 0.5, 0.8227], ["Br", "4d", 0, 0.1257, 0.2348], ["Br", "4d", 0, 0.2778, 0.0467], ["Br", "4d", 0, 0.4205, 0.3464]], "relaxed_in": "r²SCAN+rVV10", "starting_structure": "a calculated one from the Alexandria database"}, "ground_state": {"method": "r²SCAN+rVV10", "program": "dft", "energy_above_hull_meV_per_atom": 94, "magnetic_order": "none"}, "notes_on_the_results": {"notes": ["By Löwdin's projections, Br1's p orbital along the axis of Vzz holds 1.68 electrons, and the two across it 1.91 each on average; Br2's p orbital along the axis of Vzz holds 1.92 electrons, and the two across it 1.75 each on average; Br4's p orbital along the axis of Vzz holds 1.71 electrons, and the two across it 1.89 each on average. These counts move charge from anions to cations, so they compare only between sites with like neighbours, and to about 0.03 electron. In our tests such counts followed large changes of a gradient, but not always those of about 10%.", "Where the asymmetry is near 1, Vzz's sign and axis say little."]}, "run_times": {"this_property": ["r²SCAN+rVV10 single point with electric field gradients (12 atoms, 80 k-points): 26 s on 4 vCPUs (AMD EPYC).", "r²SCAN+rVV10 single point (12 atoms, 80 k-points): 33 s on 4 vCPUs (AMD EPYC).", "Together these used 3.9 vCPU-minutes."]}}